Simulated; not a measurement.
{"title": "A matched pair for the selective deposition of Cu: Cu(hfac)₂, with BuSH as the inhibitor, on Ru(0001) and on Si₃N₄", "precursor": "Cu(hfac)₂ [bis(hexafluoroacetylacetonato)copper]", "inhibitor": "BuSH [butanethiol]", "co-reactant": "H₂ [hydrogen]", "series": ["Selective deposition: each precursor, after BuSH [butanethiol], on two surfaces. The first is bare Ru(0001), and the second is amorphous Si₃N₄ with 4.3 NH₂ and 4.3 NH per nm²"], "method": "Plane-wave PAW DFT, on periodic slabs. Learned potentials quenched any glass and proposed the poses and paths, and r²SCAN+rVV10 refined the lowest, so it gives the structures, bond lengths and charges. The other functionals' energies are single points on those structures, with hybrids only where the slab has a gap. A lower pose or path may exist, and only a few sorts of first reaction were searched. On a layer those were up to three sorts at what is left of the surface, and one attack on the inhibitor.", "known_errors": "Such calculations failed our test of whether they predict a measured selectivity. A kinetic rule, which we fixed beforehand, turned their energies into a call of growth on one surface, on the other, or with no selectivity. It was right for 22 of 50 published cases (44%), where always saying “no selectivity” is right for 25. Of the 25 selective cases it got 6 and had 3 backwards, and it called 9 of the other 25 selective. Where all the functionals agreed it was right for 19 of 38. On 24 further cases it got 11, as does that same guess. This tests the slabs, the energies and that rule together, and says nothing of any one energy's accuracy. The simpler comparisons of rates that are given here weren't tested themselves, and neither they nor the methods' agreement should be read as a forecast of whether or where a film grows. Each surface is one small, ideal patch, which is taken to stay as it is. A rate is that of the most reactive site that was found, however scarce, so a face with few such sites can seem as reactive as one with many. Steps, grain boundaries, dirt, later reactions, the precursor's decomposition in the gas and the growth of nuclei are left out, so a ratio of first steps' rates isn't a film's selectivity. This method's transition states missed our check against measurements: r²SCAN+rVV10 put 18 of 19, mostly of small molecules on silicon and metals, lower against the gas than experiments do, and was off by 0.38 eV on average (76% of their mean size, or 3.7 decades in a rate at 250 °C), and rev-vdW-DF2 by 0.30 eV (59%). A second check judged r²SCAN+rVV10's mean errors by pass marks that we fixed beforehand. Its measurements are mostly of small molecules, and its desorptions mostly of weakly bound ones, near 200 K. The 55 free-energy barriers to desorption from metals were 22% off, mostly too high, which passes, but is no better than guessing one value for all (rev-vdW-DF2 was 30% off, mostly too low, and misses). Without Au and Ag r²SCAN+rVV10's error is 32%, which would miss. The 31 on bare oxides and graphite were 18% off, which passes (rev-vdW-DF2 was 29% off, and misses). The 20 prefactors of desorption were 1.5 decades off, mostly too high, which only just passes, but is no better than guessing one value for all. The 16 free-energy barriers to a first reaction on metals were 26% off, mostly too low, which misses (rev-vdW-DF2 was 26% off, mostly too low, and misses). The 14 free-energy barriers to a layer's decomposition on metals were 51% off, mostly too high, which misses, and is no better than guessing one value for all (rev-vdW-DF2 was 50% off, and misses). The worst was four times too high, in a perfect layer that left its fragments no free site, and 3 more layers gave no value. The 10 chances that a precursor reacts at a collision were 4.2 decades off, too high in 8, which misses, and is no better than guessing one value for all (rev-vdW-DF2 was 4.0 decades off, too high in 8, and misses). About half of those references are our estimates from the dose that saturates a face, whereas the calculation is for its best site. The 12 chances that H₂ or CH₄ reacts at a collision with a metal were 1.6 decades off, too high in 12, which passes (rev-vdW-DF2 was 1.0 decades off, too high in 10, and passes). The 43 full layers' densities were 27% off, which misses. On metals the outcome was right for 42 of 43 molecules that react on heating, and 18 of 27 that leave whole, which misses. Another 5 of its slowest cases hadn't ended. No rate was checked for a precursor of Mo, Ru or Hf, on a native oxide, or for any precursor on a layer. The Si₃N₄ slab isn't in its lowest form. The values here count from the slab as it was prepared, unless they say otherwise.", "definitions": "Energies are electronic ones, in eV, with no zero-point term. A binding energy, a top and a reaction energy count from the surface and the molecule apart, and are negative where they lie lower. A reaction's top is its highest saddle, or what stands in for one, and its products may lie higher still. Its barrier is that top above the whole molecule's bound state, as it's given. No barrier was searched between that state and the gas or a path's start, so the desorption barrier is taken as the binding's size. A reaction's values are those of the site where its path was followed, and its product may lie lower at another. A table of the fastest reaction's rates takes each method's own fastest at each temperature. But on a layer each reaction's way in from the gas was followed too, and gives the top where it's the harder step. A layer's loss counts from the intact layer, with any co-reactant apart. It's that of one of the better-held molecules, so a weaker one may go sooner, and the last ones later. A method that has no value for it is given r²SCAN+rVV10's in the fates. Those and the uptakes are a freshly dosed layer's, before any co-reactant. A star marks what is bound to the surface, and ·H a molecule or ligand that has taken up a hydrogen.", "rates": {"about": "Rates are by transition-state theory, from each named method's energies on r²SCAN+rVV10's structures, with a value for each temperature. The spread is the range of the methods' logarithms. rev-vdW-DF2 and optB88-vdW are close kin, so their agreement shows little. Gases are ideal, with their translation, rigid rotation, symmetry number and spin. Calculated vibrations are r²SCAN+rVV10's harmonic ones, of the whole molecule and of the surface's light atoms that it engages. A small imaginary one counts as real, and any under 50 cm⁻¹ is raised to that. Estimated vibrations come from a rule of ours, which turns a gas's rigid motions into soft vibrations and is fitted to calculated ones, so their prefactors are only typical ones. On 919 calculated states, most of them outside that fit, it misses the free energy's thermal part by 12% on average (about 13-fold in a rate at 280 °C), and by far more with bulky ligands, so it's shifted to match a like calculated state where there is one. For a bulky precursor that is bonded or reacting on an insulator's layer, that shift instead comes from fits of ours to how tightly its structure is held, made on about 4,000 calculated states. With each face left out in turn, they miss those states' thermal part by 5% on average (about threefold in a rate at 250 °C). They're less sure in the most crowded states, and at a top that is no saddle. On a conductor's layer the same fits are used, and are less sure, since they were made on insulators. They're corrected there by half of their mean miss on the clean face, for that precursor or else for others. Every site is taken to cover 0.2 nm², to match the calculated one, to ignore its neighbours and to trap each molecule that strikes it while it's empty. Desorption follows from that by detailed balance. “At once” marks a constant over kT/h, about 10¹³ s⁻¹, where this theory fails and no spread is given. A reaction's rate is how fast an unreacted site is converted for good, if that were its only reaction. A product can fall back until its by-product leaves, or until a further step uses it up, which is assumed to take a second. Only the time that a site spends unreacted is counted, so a rate can exceed that step's. A layer's group that leaves as a molecule counts as lost only once it's in the gas. An H atom that splits off an arriving molecule on a metal is assumed not to return. The rate includes the wait for a molecule, so it can't exceed the collisions, and methods that all reach that limit may still differ on the barrier. Tunnelling, other conformers and a weakly bound molecule's free gliding are left out, so the spread isn't the whole error. These are single steps on an ideal face, and not rates of growth.", "celsius": [150, 250, 350], "pressures_Pa": {"precursor": 10, "inhibitor": 100, "co-reactant": 100}}, "surfaces": {"Ru(0001)": {"is": "bare Ru(0001)", "work_function_eV": {"r²SCAN+rVV10": 5.14}}, "Si₃N₄": {"is": "amorphous Si₃N₄ with 4.3 NH₂ and 4.3 NH per nm²", "note": "This is one patch of 1.2 nm² of one glass, whose sites differ from each other and from other patches'. Its top has tetrahedra that share an edge, which may be unusually reactive.", "slab's_band_edges_from_the_vacuum_eV": {"r²SCAN+rVV10": {"highest_filled": -4.53, "lowest_empty": -0.76}, "HSE06-D3(BJ)": {"highest_filled": -5.15, "lowest_empty": -0.75}}}}, "precursor_on_the_clean_surfaces": {"Ru(0001)": {"doubts": ["Some of these results are doubtful; see the notes after them."], "whole_molecule": {"held_by": "6 bonds between its C and the face's Ru, 2 bonds between its Cu and the face's Ru and 6 bonds between its O and the face's Ru", "shortest_distances_Å": {"its C to the face's Ru": 2.13, "its Cu to the face's Ru": 2.64, "its O to the face's Ru": 2.18}, "its_most_stretched_bond": "Cu–O, by 25%", "bader_charge_of_the_bound_molecule_e": -2.37, "binding_energy_eV": {"r²SCAN+rVV10": -5.53, "rev-vdW-DF2": -4.66, "optB88-vdW": -4.63, "spread": "0.90 eV (16%)"}, "vibrations": "calculated", "desorption": {"log10_prefactor_per_second_at_250_C": 21.7, "log10_rate_constant_per_second": {"r²SCAN+rVV10": [-45.1, -32.3, -23.6], "rev-vdW-DF2": [-34.7, -23.9, -16.6], "optB88-vdW": [-34.3, -23.6, -16.3], "spread": [10.8, 8.7, 7.3]}}}, "fastest_reaction_by_r²SCAN+rVV10_at_250_C": {"equation": "Cu(hfac)₂ → C₁₀HCuF₁₂O₄* + H*, by C–H scission", "sort": "scission of one of its C–H bonds", "lengths_at_its_top_Å": {"C–H, parting": 1.28}, "bader_charge_of_the_gas's_atoms_at_its_end_e": -2.72, "reaction_energy_eV": {"r²SCAN+rVV10": -5.33, "rev-vdW-DF2": -4.54, "optB88-vdW": -4.41, "spread": "0.92 eV (17%)"}, "vibrations": "calculated", "log10_prefactor_per_second_at_250_C": 13.5}, "other_reactions": [{"equation": "Cu(hfac)₂ → Cu(hfac)* + hfac*", "doubts": ["Some of these results are doubtful; see the notes after them."], "r²SCAN+rVV10": {"reaction_energy_eV": -4.77}, "notes_on_the_results": {"doubts": ["At 250 °C its product mostly falls back.", "Its top has no imaginary vibration among the atoms that were moved, so it's very flat, or needs more of the face to move.", "One of its bonds parts where no saddle was located, so its saddle is that of another stage."]}}], "notes_on_the_results": {"doubts": ["The bound molecule comes within 2.8 Å of its periodic image, so its energy includes that contact.", "The bound molecule has a bond far longer than in the gas (Cu–O, by 25%), so it's only loosely called whole."]}}, "Si₃N₄": {"cell": "2.33 nm², 210 atoms before the gas, 1×1 k-points and 570 eV", "doubts": ["Some of these results are doubtful; see the notes after them."], "whole_molecule": {"held_by": "1 bond between its Cu and the face's N and 1 hydrogen bond between its F and the face's H", "shortest_distances_Å": {"its Cu to the face's N": 2.23, "its F to the face's H": 2.14}, "bader_charge_of_the_bound_molecule_e": -0.19, "binding_energy_eV": {"r²SCAN+rVV10": -1.72, "rev-vdW-DF2": -1.35, "optB88-vdW": -1.86, "HSE06-D3(BJ)": -1.62, "spread": "0.51 eV (30%)"}, "vibrations": "calculated", "desorption": {"log10_prefactor_per_second_at_250_C": 18.9, "log10_rate_constant_per_second": {"r²SCAN+rVV10": [-0.3, 3.4, 5.9], "rev-vdW-DF2": [4.1, 6.9, 8.8], "optB88-vdW": [-2.0, 2.0, 4.7], "HSE06-D3(BJ)": [0.9, 4.3, 6.7], "spread": [6.1, 4.1]}}}, "fastest_reaction_by_r²SCAN+rVV10_at_250_C": {"equation": "N–H* + Cu(hfac)₂ → N–Cu(hfac)* + Hhfac", "doubts": ["Some of these results are doubtful; see the notes after them."], "sort": "exchange of its hfac with the face's N–H", "lengths_at_its_top_Å": {"N–H, parting": 1.67, "H–O, forming": 1.03, "Cu–N, forming": 1.82}, "reaction_energy_with_the_by_product_in_the_gas_eV": {"r²SCAN+rVV10": 0.46, "rev-vdW-DF2": 0.19, "optB88-vdW": 0.09, "HSE06-D3(BJ)": 0.46, "spread": "0.37 eV (80%)"}, "desorption_barrier_of_the_by_product_eV": {"r²SCAN+rVV10": 0.95, "rev-vdW-DF2": 0.68, "optB88-vdW": 1.02, "HSE06-D3(BJ)": 0.77, "spread": "0.34 eV (36%)"}, "vibrations": "calculated and estimated", "log10_prefactor_per_second_at_250_C": 12.8, "notes_on_the_results": {"doubts": ["Its top has no imaginary vibration among the atoms that were moved, so it's very flat, or needs more of the face to move.", "Its saddle is very loose, or another motion's."]}}, "notes_on_the_results": {"doubts": ["It isn't taken as the bound molecule, as a reaction's path opens such a bond on its way. That can be easy, and a molecule that settles in that pose is held more firmly, and may face higher barriers, than is given."]}}}, "inhibitor_on_the_clean_surfaces": {"Ru(0001)": {"whole_molecule": {"held_by": "2 bonds between its S and the face's Ru", "shortest_distances_Å": {"its S to the face's Ru": 2.3}, "bader_charge_of_the_bound_molecule_e": -0.01, "binding_energy_eV": {"r²SCAN+rVV10": -2.08, "rev-vdW-DF2": -1.77, "optB88-vdW": -1.71, "spread": "0.37 eV (18%)"}, "vibrations": "calculated", "desorption": {"log10_prefactor_per_second_at_250_C": 18.3, "log10_rate_constant_per_second": {"r²SCAN+rVV10": [-5.8, -1.2, 1.9], "rev-vdW-DF2": [-2.1, 1.8, 4.5], "optB88-vdW": [2.4]}}}, "fastest_reaction_by_r²SCAN+rVV10_at_250_C": {"equation": "BuSH → SBu* + H*, by S–H scission", "sort": "scission of its S–H bond", "bader_charge_of_the_gas's_atoms_at_its_end_e": -0.54, "vibrations": "calculated", "log10_prefactor_per_second_at_250_C": 12.3}, "other_reactions": [{"equation": "BuSH → C₄H₉S* + H*, by C–H scission", "doubts": ["Some of these results are doubtful; see the notes after them."], "notes_on_the_results": {"doubts": ["Its reaction energy is that of a lower form of the product, to which no way was calculated."]}}]}, "Si₃N₄": {"cell": "1.16 nm², 105 atoms before the gas, 1×1 k-points and 510 eV", "whole_molecule": {"held_by": "1 hydrogen bond between its H and the face's N and 1 hydrogen bond between its S and the face's H", "shortest_distances_Å": {"its H to the face's N": 2.03, "its S to the face's H": 2.5}, "bader_charge_of_the_bound_molecule_e": -0.04, "binding_energy_eV": {"r²SCAN+rVV10": -0.77, "rev-vdW-DF2": -0.71, "optB88-vdW": -0.87, "HSE06-D3(BJ)": -0.88, "ωB97M-V": -0.77, "spread": "0.17 eV (22%)"}, "vibrations": "calculated", "desorption": {"log10_prefactor_per_second_at_250_C": 17.4, "log10_rate_constant_per_second": {"r²SCAN+rVV10": [9.4, 10.9, 11.9], "rev-vdW-DF2": [10.1, 11.5, 12.4], "optB88-vdW": [8.2, 9.9, 11.1], "HSE06-D3(BJ)": [8.0, 9.8, 11.0], "ωB97M-V": [9.4, 10.9, 11.9], "spread": [2.1, 1.7]}}}, "fastest_reaction_by_r²SCAN+rVV10_at_250_C": {"equation": "NH₂* + BuSH → SBu* + NH₃", "sort": "condensation of its S–H with the face's N–H group", "lengths_at_its_top_Å": {"S–H, parting": 2.42, "H–N, forming": 1.02, "Si–S, forming": 2.84}, "reaction_energy_with_the_by_product_in_the_gas_eV": {"r²SCAN+rVV10": -0.19, "rev-vdW-DF2": -0.22, "optB88-vdW": -0.29, "HSE06-D3(BJ)": -0.34, "ωB97M-V": -0.2, "spread": "0.15 eV (79%)"}, "the_same_with_the_product_settled_to_a_lower_form_which_the_rates_do_not_use_eV": {"r²SCAN+rVV10": -0.32, "rev-vdW-DF2": -0.33, "optB88-vdW": -0.42, "HSE06-D3(BJ)": -0.46, "ωB97M-V": -0.36, "spread": "0.14 eV (44%)"}, "desorption_barrier_of_the_by_product_eV": {"r²SCAN+rVV10": 0.54, "rev-vdW-DF2": 0.51, "optB88-vdW": 0.57, "HSE06-D3(BJ)": 0.56, "ωB97M-V": 0.55, "spread": "0.06 eV (11%)"}, "vibrations": "calculated", "log10_prefactor_per_second_at_250_C": 11.6}, "other_reactions": [{"equation": "BuSH → SBu* + H*, by S–H scission, opening one of the face's Si–N bonds", "notes_on_the_results": {"doubts": ["At 250 °C its product mostly falls back."]}}]}}, "inhibitor_layers": {"Ru(0001)": {"form": "a layer of C₄H₉S from BuSH, held by S–Ru bonds (BuSH → C₄H₉S* + ½ H₂)", "molecules_in_the_cell": 9, "molecules_per_nm2": 5.7, "height_Å": 7.7, "bonds_to_the_face": {"S–Ru": {"for_each_molecule": 2.8, "mean_Å": 2.37}}, "share_of_the_face_hidden_from_above": 0.99, "widest_opening_from_above_Å": 0.2, "widest_opening_with_one_missing_Å": 2.3, "energy_of_adding_the_first_eV": {"r²SCAN+rVV10": -2.93, "rev-vdW-DF2": -2.64, "optB88-vdW": -2.6, "spread": "0.33 eV (11%)"}, "loss_by_heat": {"equation": "C₄H₉S* → C₄H₉* + S*", "doubts": ["Some of these results are doubtful; see the notes after them."], "reaction_energy_eV": {"r²SCAN+rVV10": 0.16, "rev-vdW-DF2": 0.11, "optB88-vdW": 0.09, "spread": "0.07 eV (44%)"}, "vibrations": "calculated and estimated", "log10_rate_of_crossing_its_top_per_molecule_per_second": {"r²SCAN+rVV10": [4.7, 6.3, 7.4], "rev-vdW-DF2": [5.4, 6.8, 7.8], "optB88-vdW": [5.0, 6.5, 7.6], "spread": [0.7, 0.5, 0.4]}, "notes_on_the_results": {"doubts": ["By r²SCAN+rVV10 at 250 °C its product mostly falls back, so its rate of crossing is an upper limit on its decomposing by this path.", "In C₄H₉S* → C₄H₉* + S* nothing was followed to the gas. Its products were reached by no joined path, and may still lie far above their lowest places. So the molecule may decompose nearly as fast as it crosses that top.", "Its reaction energy is that of a lower form of the product, to which no way was calculated.", "The layer is crowded, in that its weakest molecule gains 1.0 eV less than a lone one in r²SCAN+rVV10. Any one molecule's loss can relieve that, so a fast loss may only thin the layer.", "Some states of C₄H₉S* → C₄H₈ + SH* were found at another of the layer's molecules than its first path, so the atoms that are listed for those may be a bystander's."]}}, "loss_by_H₂": {"equation": "C₄H₉S* + H₂ → BuSH + H*", "doubts": ["Some of these results are doubtful; see the notes after them."], "note": "In r²SCAN+rVV10 its top is crossed far faster than this, and the rate is set by the escape of what leaves.", "reaction_energy_with_the_by_product_adsorbed_eV": {"r²SCAN+rVV10": 0.46, "rev-vdW-DF2": 0.58, "optB88-vdW": 0.65, "spread": "0.19 eV (41%)"}, "reaction_energy_with_the_by_product_in_the_gas_eV": {"r²SCAN+rVV10": 1.57, "rev-vdW-DF2": 1.49, "optB88-vdW": 1.74, "spread": "0.25 eV (16%)"}, "vibrations": "calculated", "log10_rate_per_molecule_per_second": {"r²SCAN+rVV10": [-9.5, -5.2, -2.9], "rev-vdW-DF2": [-7.8, -4.5, -2.4], "optB88-vdW": [-10.8, -6.9, -4.3], "spread": [3.0, 2.4, 1.9]}, "notes_on_the_results": {"doubts": ["Another proposed path, which might be lower, came to nothing in DFT.", "A stretch of its way has no located saddle, and a higher one may lie there.", "Its saddle is very loose, or another motion's.", "This is of H₂'s binding. No bound state of the whole molecule was found.", "The layer is crowded, in that its weakest molecule gains 1.0 eV less than a lone one in r²SCAN+rVV10. Any one molecule's loss can relieve that, so a fast loss may only thin the layer."]}}}, "Si₃N₄": {"height_Å": 4.0, "bonds_to_the_face": {"S–Si": {"for_each_molecule": 1.0, "mean_Å": 2.16}}, "share_of_the_face_hidden_from_above": 0.75, "widest_opening_with_one_missing_Å": 5.9, "face's_protons_left_in_the_cell": {"N–H": 9}, "energy_of_adding_the_first_eV": {"r²SCAN+rVV10": -0.42, "rev-vdW-DF2": -0.42, "optB88-vdW": -0.54, "HSE06-D3(BJ)": -0.61, "ωB97M-V": -0.45, "spread": "0.19 eV (45%)"}, "notes_on_the_results": {"doubts": ["By r²SCAN+rVV10 this form wouldn't be taken up in 100 s at 100 Pa and then stay for a second, between 100 and 300 °C, so the layer may not form."]}}}, "precursor_on_a_full_layer": {"Ru(0001)": {"note": "These take the layer as given, though r²SCAN+rVV10 doesn't show it to stay at 150 or 250 or 350 °C.", "whole_molecule": {"held_by": "no bond or hydrogen bond, going by distances", "shortest_distances_Å": {"its O to an inhibitor's H": 2.41}, "height_of_its_Cu_above_the_undisturbed_layer's_highest_heavy_atom_Å": 2.8, "bader_charge_of_the_bound_molecule_e": -0.39, "binding_energy_eV": {"r²SCAN+rVV10": -1.23, "rev-vdW-DF2": -1.23, "optB88-vdW": -1.69, "spread": "0.46 eV (37%)"}, "vibrations": "estimated", "desorption": {"log10_prefactor_per_second_at_250_C": 18.8, "log10_rate_constant_per_second": {"r²SCAN+rVV10": [5.5, 8.0, 9.8], "rev-vdW-DF2": [5.5, 8.0, 9.7], "optB88-vdW": [0.0, 3.6, 6.0], "spread": [5.5, 4.4, 3.8]}}}}, "Si₃N₄": "It wasn't calculated, since this layer isn't shown to stay at any of these temperatures, by any of the methods."}, "precursor_on_a_layer_with_one_molecule_missing": {"Ru(0001)": {"note": "These take the layer as given, though r²SCAN+rVV10 doesn't show it to stay at 150 or 250 or 350 °C.", "doubts": ["Some of these results are doubtful; see the notes after them."], "whole_molecule": {"held_by": "the charge that it has traded with the surface, with no bond or hydrogen bond, going by distances", "shortest_distances_Å": {"its Cu to an inhibitor's H": 2.35}, "height_of_its_Cu_above_the_undisturbed_layer's_highest_heavy_atom_Å": 2.0, "bader_charge_of_the_bound_molecule_e": -0.44, "binding_energy_eV": {"r²SCAN+rVV10": -1.42, "rev-vdW-DF2": -1.35, "optB88-vdW": -1.88, "spread": "0.53 eV (37%)"}, "vibrations": "estimated", "desorption": {"log10_prefactor_per_second_at_250_C": 18.8, "log10_rate_constant_per_second": {"r²SCAN+rVV10": [3.3, 6.3, 8.2], "rev-vdW-DF2": [4.0, 6.8, 8.7], "optB88-vdW": [-2.3, 1.7, 4.5], "spread": [6.3, 5.1, 4.2]}}}, "fastest_reaction_by_r²SCAN+rVV10_at_250_C": {"equation": "Cu(hfac)₂ → C₁₀HCuF₁₂O₄* + H*, by C–H scission", "doubts": ["Some of these results are doubtful; see the notes after them."], "sort": "scission of one of its C–H bonds", "lengths_at_its_top_Å": {"C–H, parting": 1.64}, "reaction_energy_eV": {"r²SCAN+rVV10": 0.22, "rev-vdW-DF2": 0.56, "optB88-vdW": 0.09, "spread": "0.47 eV (214%)"}, "vibrations": "estimated", "log10_prefactor_per_second_at_250_C": 10.5, "notes_on_the_results": {"doubts": ["By r²SCAN+rVV10 at 250 °C its H could return within a second, so its rate holds only if that H is carried off.", "Its saddle wasn't followed down to the reactants and the products."]}}, "other_reactions": [{"equation": "[C₄H₉S]* + Cu(hfac)₂ → hfac* + [C₄H₉S]Cu(hfac), where the inhibitor's group is in square brackets", "doubts": ["Some of these results are doubtful; see the notes after them."], "notes_on_the_results": {"doubts": ["It rises to its products, with no saddle.", "Its product has a C₅HO₂F₆ with no bond to the face or the layer. Whether that would stay wasn't calculated.", "In the learned potential its products didn't keep the equation's bonds while they lay together on the surface, so only their energy apart is given."]}}], "notes_on_the_results": {"doubts": ["The bound precursor is partly or wholly an ion, with no bond to the face or the layer. Such ions repel, so this binding holds only for about one to a cell, and doesn't show that they would fill the sites. No hybrid checked that transfer of charge, which semilocal functionals tend to overstate."]}}, "Si₃N₄": "It wasn't calculated, since this layer isn't shown to stay at any of these temperatures, by any of the methods."}, "comparison": {"about": "These are calculated steps on ideal slabs, and no forecast of whether or where a film grows, even where the methods agree. A rule that we built on such steps called 22 of 50 published cases of selective deposition rightly (44%), where always saying “no selectivity” gets 25. What follows comes from the same states as the rates above. The precursor's uptake is how often an empty site gains it for at least a second. Where the bound molecule stays that long, every collision is assumed to count, less any that a calculated saddle before that state turns back. Otherwise it's the collisions times the chance of its likeliest reaction that leaves its central atom there. It has a range where a product can fall back or carry that atom off, or where the whole molecule, if it ignored its neighbours, would fill most sites but leaves within a second, as the further step that uses that state up takes a second or no time. Where r²SCAN+rVV10 has a by-product leave within that second, its calculated exit is the further step, and gives no range. By our own criterion the inhibitor stays where a lone molecule takes the layer's form within 100 s at 100 Pa, and then can't return to the gas within a second. A form that loses an H to a metal, or an acidic one to a bare metallic nitride's N or a metal's adsorbed O (whose hop to the metal is assumed), stays instead unless it's over 0.2 eV uphill in free energy, with that H adsorbed or gone as H₂ at 0.1 Pa, and always where we lack the H's energy. The layer is then taken to be complete, unless heat removes one of its molecules, or takes one over the top of a scission on a metal (other than a β hydrogen's), within a second, which may only thin it, and the precursor then has no rate. Nor has it where a form that wouldn't last crosses such a top, or loses one of two fragments other than H, sooner than it returns to the gas. Otherwise, where no form stays the surface is taken to be clean, though a few molecules may still break there, and where only another form does, whose layer wasn't calculated, the precursor has no rate. A layer is full by our own cut-off on what a further molecule gains, and a missing molecule's site is as it was before the inhibitor came. Further bonds, cross-links and reactions of a molecule's leftover ligands are left out, and only a few sorts of loss were searched. A form that has given off a by-product is assumed not to return, though on a hydroxylated oxide it might, by taking a neighbouring OH's proton.", "the_inhibitor's_fate": {"Ru(0001)": {"r²SCAN+rVV10": ["thins or decomposes", "thins or decomposes", "thins or decomposes"], "rev-vdW-DF2": ["thins or decomposes", "thins or decomposes", "thins or decomposes"], "optB88-vdW": ["thins or decomposes", "thins or decomposes", "thins or decomposes"]}, "Si₃N₄": {"r²SCAN+rVV10": ["reacts too slowly to stay", "reacts too slowly to stay", "reacts too slowly to stay"], "rev-vdW-DF2": ["reacts too slowly to stay", "reacts too slowly to stay", "reacts too slowly to stay"], "optB88-vdW": ["reacts too slowly to stay", "reacts too slowly to stay", "reacts too slowly to stay"], "HSE06-D3(BJ)": ["reacts too slowly to stay", "reacts too slowly to stay", "reacts too slowly to stay"], "ωB97M-V": ["reacts too slowly to stay", "reacts too slowly to stay", "reacts too slowly to stay"]}}, "log10_of_the_precursor's_uptake_on_Ru(0001)_over_that_on_Si₃N₄": {"without the inhibitor": {"r²SCAN+rVV10": [0.0, "0.0 to 4.7"], "rev-vdW-DF2": ["0.0 to 4.4", 4.8, 5.0], "optB88-vdW": [0.0, 1.0, 1.6]}}, "at_250_C": {"the inhibitor": "By r²SCAN+rVV10, on Ru(0001) the inhibitor thins or decomposes, and on Si₃N₄ it reacts too slowly to stay. On Ru(0001) heat breaks up a better-held molecule of the layer in very roughly 10^-6 s (C₄H₉S* → C₄H₉* + S*, +0.2 eV), though its fragments may rejoin. What that leaves can differ from the calculated gap. On Si₃N₄ the inhibitor would react in about 10^4.7 s, so a longer dose or a slightly lower barrier would leave some of it.", "without the inhibitor": "By r²SCAN+rVV10, on Ru(0001) the precursor binds by 5.5 eV and stays, and is assumed to be taken up at every collision, which is an upper limit, as any barrier on its way in is left out. On Ru(0001) its bound state already has a bond far longer than in the gas, and so is partly reacted. On Si₃N₄ the precursor is taken up by reacting (N–H* + Cu(hfac)₂ → N–Cu(hfac)* + Hhfac), at about 10^-1 s⁻¹, or at about 10^4 s⁻¹ if the whole molecule, which fills most sites but leaves within a second, is used up at once. On Si₃N₄ that reaction may have an easier way than the one that is given, so the rate may be too low. Its calculated uptake is left undecided between the two by r²SCAN+rVV10, but at least tenfold faster on Ru(0001) by rev-vdW-DF2 and optB88-vdW. It's over 1 s⁻¹ on both by optB88-vdW."}}, "run_times": {"about": "Measured hours of all the calculations that this pair draws on, most of which other records share. A card is a GPU.", "programs": ["dft", "dft", "PET-MAD-S 1.6.0", "dft-python", "simple-dftd3 1.7"], "r²SCAN+rVV10": {"core_hours": 4236.39}, "rev-vdW-DF2": {"core_hours": 289.34}, "optB88-vdW": {"core_hours": 330.44}, "HSE06-D3(BJ)": {"core_hours": 24.69, "card_hours": 0.07}, "ωB97M-V": {"core_hours": 0.56, "card_hours": 0.12}, "searches, and other runs": {"core_hours": 1178.92, "card_hours": 0.29}}}